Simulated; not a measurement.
{"formula": "Sc6Co2Al", "space_group": "Immm", "property": "electric field gradients and quadrupole couplings", "method": {"name": "r²SCAN", "program": "dft", "known_error": "In our tests on 74 crystals, none a known magnet or with a U, 83 quadrupole couplings lay typically 10% from the measured ones, but small ones can be far off, and in four salts with nearly degenerate d orbitals Fe's Mössbauer splittings were mostly 1.6 to 3 times too large."}, "notes": ["The gradients are for atoms at rest. Vzz is the tensor's principal value of largest size. A coupling is the size of eQVzz/h, for the isotope's tabulated quadrupole moment Q (Stone, IAEA, INDC(NDS)-0833, 2021). A site's number counts its element's sites in the structure's order.", "The gradients are those of the magnetic state, whose order, uneven filling of the orbitals or slight distortion can give a site a gradient or an asymmetry that the structure's symmetry forbids. Where it makes a site's atoms differ, the largest is given. An NQR line leaves out the hyperfine field of that order, which would split it.", "The remaining notes are on the crystal's structure and ground state.", "r²SCAN puts the magnetic metals Cr, Fe and Co too low in energy beside many of their compounds, so one that has been made can seem unstable, most of all where that element is among its competing phases."], "caution": "The crystal's structure or ground state is in some doubt; see the notes after the results.", "structure": {"cell": {"a": 8.671, "b": 8.832, "c": 9.206}, "sites": [["Sc", "8l", 0, 0.2968, 0.2386], ["Sc", "8m", 0.1926, 0, 0.1758], ["Sc", "8n", 0.2824, 0.3148, 0], ["Co", "4g", 0, 0.1635, 0], ["Co", "4i", 0, 0, 0.3805], ["Al", "2b", 0, 0.5, 0.5], ["Al", "2d", 0.5, 0, 0.5]], "relaxed_in": "r²SCAN", "starting_structure": "a calculated one from the Alexandria database"}, "values": {"sites": {"Sc1": {"Vzz_1e21_V_per_m2": 2.69, "asymmetry": 0.67, "isotope": "45Sc", "quadrupole_coupling_size_MHz": 14.3, "highest_NQR_line_MHz": 2.92}, "Sc2": {"Vzz_1e21_V_per_m2": -0.85, "asymmetry": 0.3, "isotope": "45Sc", "quadrupole_coupling_size_MHz": 4.52, "highest_NQR_line_MHz": 0.96}, "Sc3": {"Vzz_1e21_V_per_m2": -4.08, "asymmetry": 0.22, "isotope": "45Sc", "quadrupole_coupling_size_MHz": 21.7, "highest_NQR_line_MHz": 4.63}, "Co1": {"Vzz_1e21_V_per_m2": 7.46, "asymmetry": 0.2, "isotope": "59Co", "quadrupole_coupling_size_MHz": 75.7, "highest_NQR_line_MHz": 16.2}, "Co2": {"Vzz_1e21_V_per_m2": -5.38, "asymmetry": 0.69, "isotope": "59Co", "quadrupole_coupling_size_MHz": 54.6, "highest_NQR_line_MHz": 11.1}, "Al1": {"Vzz_1e21_V_per_m2": -0.83, "asymmetry": 0.53, "Vzz_axis": "along c", "isotope": "27Al", "quadrupole_coupling_size_MHz": 2.95, "highest_NQR_line_MHz": 0.843}, "Al2": {"Vzz_1e21_V_per_m2": 0.25, "asymmetry": 0.64, "Vzz_axis": "along c", "isotope": "27Al", "quadrupole_coupling_size_MHz": 0.872, "highest_NQR_line_MHz": 0.245}}}, "ground_state": {"method": "r²SCAN", "program": "dft", "energy_above_hull_meV_per_atom": 13, "magnetic_order": "antiferromagnetic", "kind_of_order_is_decided_in_this_method": false}, "notes_on_the_results": {"notes": ["By Löwdin's projections, Al1's p orbital along the axis of Vzz holds 1.05 electrons, and the two across it 1.03 each on average; Al2's p orbital along the axis of Vzz holds 0.98 electrons, and the two across it 0.97 each on average. These counts move charge from anions to cations, so they compare only between sites with like neighbours, and to about 0.03 electron. In our tests an imbalance of under 0.2 electron followed the gradient poorly.", "At Sc1, Sc2, Sc3, Co1 and Co2, a coarser mesh of k-points may change the gradient by up to a quarter, or by 0.04 × 10²¹ V/m² where it is small.", "The remaining notes are on the crystal's structure and ground state.", "The magnetic order is undecided, since the lowest states are too close to rank with confidence. DFT often gives a metal weak moments that the real one lacks, so this one's may not be real."]}, "run_times": {"this_property": ["r²SCAN single point with electric field gradients, 2 runs (36 atoms, spin-polarised): 3.1 min (96 k-points) and 5.2 min (150 k-points) on 16 vCPUs (AMD EPYC).", "r²SCAN single point (36 atoms, 128 k-points, spin-polarised): 4.6 min on 16 vCPUs (AMD EPYC).", "Together these used 3.4 vCPU-hours."]}}